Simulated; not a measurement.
{"property": "capture of carriers at a defect's level", "host": "α-Al₂O₃", "formula": "Al2O3", "space_group": "R-3c", "defect": "Hf on a site of Al next to N on a site of O", "symbol": "Hf_Al–N_O", "level": "(+2/+1)", "series": ["Capture at the levels of Hf_Al–N_O in α-Al₂O₃", "Capture at the (+2/+1) level of Hf_Al in α-Al₂O₃, alone and with a neighbouring defect", "Capture at the (+2/+1) level of N_O in α-Al₂O₃, alone and with a neighbouring defect"], "method": "Every value is calculated by DFT, and not measured, in our plane-wave PAW DFT code. Each is under its method's name: the screened hybrid HSE06; DD-r²SCAN, which is r²SCAN with a share of 1/ε∞ = 0.322 of unscreened exact exchange; the middle-range hybrid HISS; or plain r²SCAN, whose gap is too narrow. The cell has 190 sites, on r²SCAN's lattice, with one mean-value k-point and smooth cutoffs centred on 510 eV (HSE06 and HISS) and 540 eV (DD-r²SCAN and r²SCAN). Each charge's start came from a search of many sites, shapes and spins in r²SCAN and HSE06, on an earlier build. HSE06 relaxed those starts. To find two states that a downhill path joins, one charge's structure is then given the other charge and relaxed. Each method relaxed both states at those spins, and followed each along the line through the minima, with closed shells kept unpolarised. Lower electronic states were searched for at both minima's structures, and not at the other points. The points take a looser SCF tolerance than the default, which moved a test's energy by under 0.2 meV. Where the carrier leaves its orbital on the defect, the difference of the two curves is extended as a straight line. Levels have Kumagai and Oba's correction (Phys. Rev. B 89, 195205), and count from that method's own band edges. The ions beyond the cell are added, as a second vibration that a point charge displaces, to the relaxation energies, Huang–Rhys factors, light, barriers and cross-sections. Cross-sections follow Alkauskas, Yan and Van de Walle (Phys. Rev. B 90, 075202), on each method's anharmonic curves. All take HSE06's electron–phonon coupling with the bands within 26 meV of the edge, uncorrected for the cell's charge, and a point charge's Sommerfeld factor at HSE06's harmonic mean mass. That analysis is by our own code. There is no spin–orbit coupling, dispersion term, vibrational entropy or narrowing of the gap by vibrations.", "lab_check": {"result": "This kind missed most of the marks that were set before it was compared with measurements. Only its levels passed. The figures are HSE06's, mostly for Si, Ge and GaN, and no gate oxide or silicon nitride was checked.", "levels": "Passed in HSE06 and DD-r²SCAN, and missed in the other two. 55 of 57 were found, and missed by 0.13 eV on average (10% of the gap), and by up to 0.67. DD-r²SCAN's missed by 0.13, HISS's by 0.18 and r²SCAN's by 0.28. Differences within a host missed by 0.14 eV, which is 90% of their mean size, though those over 0.2 eV had the right sign in 93% of pairs. The only three in oxides (Ga₂O₃ and ZnO) were all about 0.4 eV too shallow (34 to 71% of their depth). HSE06's gaps of GaN and AlN are 8% too narrow, and the other hybrids' 5 to 16% too wide. Oxides' gaps may be further off.", "relaxation_energies": "Missed. 20 were too large by 0.17 eV on average (53% of the measured mean), as an offset and not a factor, and the other hybrids' were larger still. In GaN about 0.07 eV of that comes from how the measured ones are defined. Changes within a host were good to 28%, and those over 0.1 eV had the right sign in 96% of pairs. Ten phonon energies were 37% too low, largely as they leave out the ions beyond the cell.", "light": "Missed. All 16 energies were too low, by 0.45 eV on average (17%; DD-r²SCAN's missed by 12% and HISS's by 11%) and by up to 1.3 in ZnO, though changes over 0.2 eV within a host all had the right sign. Ten widths in GaN were within 11% on average, but their order was unreliable.", "cross_sections": "Missed badly. 30 of 44 got a value. The 16 that release under three times their relaxation energy were off by a median factor of 10, and by up to 10⁵. The other 14 were off by a median factor of about 6,000, and by up to 10¹⁰ or more, nearly all too low, as were all 7 at attractive centres.", "barriers": "Missed. The cross-sections' own had a value for only 11, which missed by 0.02 eV on average, or as much as their size. Of the 16 classical barriers on the curves, 8 were under 0.1 eV, and the rest were 0.12 to 2.3 eV. So a high barrier or a small cross-section here doesn't show that the real capture is slow."}, "known_error": "A random sample, of 69 levels of 25 defects, was repeated in HSE06 in a cell about twice as large, at one k-point. In gaps over 2 eV the levels moved by 0.3% of the gap on average, the relaxation energies by 1.5% of their mean and the barriers by 5% of theirs. In narrower gaps those were 1.3%, 7% and 27%, the last mostly in a few cases. Cross-sections typically moved under twofold, but at worst by over 10⁵ (in Ge). By the later, fuller set of those repeats, about one in nine distances between the minima, and one in seven Huang–Rhys factors, moved by 10% or more. Searching 26 crossings in all coordinates changed their barriers by about 20% of their mean, and lowered 5 by over 0.1 eV. In a small cell, VASP's HSE06 repeated 172 sums of the two relaxation energies to 0.3% of their mean in the wider gaps, and to 0.5% in the narrower. In one more it ended in another electronic state, and was 55% higher. A barrier that rests on an extended curve is rough. Searching 61 defects again, with three times the random moves, found a lower state at 7 of their 183 stable charges (4%).", "definitions": "Q is the mass-weighted distance along the straight line from the higher charge's minimum (x = 0) to the lower's (x = 1). A charge's relaxation energy is its energy at the other's structure above its own minimum. Its phonon energy is from the cell's curvature along Q about that minimum, and its Huang–Rhys factor counts the phonons in its relaxation. A barrier on the curves is the least classical energy at which the two states meet, with the carrier at its band's edge. Tunnelling or a crossing off the line can make a real activation energy far lower, and a repulsive centre's field adds to it. Marcus's is (released − λ)²/4λ, for the mean relaxation energy λ, where the two are within twofold. A capture is inverted if it releases more than the final charge's relaxation energy. Light's energies are vertical ones, between the level and that band's edge. They're given where they lie in the gap and both charges keep the carrier on the defect, and don't show that it glows. A width is at half height, for a Gaussian. It takes one vibration along the line for all those in the cell, and so is narrower than they would give wherever soft and stiff ones both take part. A cross-section is for direct capture by many phonons alone, into one final structure, and is the coefficient over √(3kT/m), with the density-of-states mass. It leaves out capture through excited or hydrogen-like states, other vibrations, Auger capture and light, so a real one can be far larger. The carrier is taken to be in its band, though many oxides trap holes by themselves. A host's atom between the sites, with an empty site beside it, has sometimes just swung aside by about 1 Å, with its bonds whole. A small v is a vacancy.", "notes_with_values_in_HSE06_unless_they_name_another_method": ["Some of these results are doubtful; see the notes after them."], "band_gap_eV": {"HSE06": 8.11, "DD-r²SCAN": 10.15, "HISS": 9.45, "r²SCAN": 7.15}, "level_above_valence_band_eV": {"HSE06": 1.08, "DD-r²SCAN": 1.83, "HISS": 1.55, "r²SCAN": 0.11}, "distance_between_the_minima_u½Å": {"HSE06": 3.87, "DD-r²SCAN": 3.92, "HISS": 3.97, "r²SCAN": 3.7}, "longest_move_of_an_atom_Å": {"HSE06": 0.74, "DD-r²SCAN": 0.74, "HISS": 0.75, "r²SCAN": 0.7}, "part_of_each_relaxation_energy_from_ions_beyond_the_cell_eV": 0.39, "states": [{"charge": 2, "net_spin_μB": 0, "structure_in_HSE06": "One Hf lies on a 6-fold site of Al, with 5 O at 1.96 to 2.17 Å and 1 N at 2.28 Å. One N lies 0.43 Å from a 4-fold site of O, with 1 O at 1.56 Å, 3 Al at 1.97 to 2.02 Å and 1 Hf at 2.28 Å. Those two atoms are 2.28 Å apart. Of the host's other atoms, these have drawn apart: O–Al from 1.97 to 2.90 Å.", "relaxation_is_a_rough_one_from_an_extended_curve_in": "r²SCAN", "relaxation_energy_eV": {"HSE06": 2.11, "DD-r²SCAN": 2.44, "HISS": 2.56, "r²SCAN": 1.36}, "phonon_energy_meV": {"HSE06": 75, "DD-r²SCAN": 77, "HISS": 81, "r²SCAN": 64}, "Huang_Rhys_factor": {"HSE06": 27.0, "DD-r²SCAN": 30.0, "HISS": 30.0, "r²SCAN": 19.0}}, {"charge": 1, "net_spin_μB": 1, "structure_in_HSE06": "One Hf lies on a 6-fold site of Al, with 5 O at 1.97 to 2.14 Å and 1 N at 2.16 Å. One N lies on a 4-fold site of O, with 3 Al at 1.91 to 2.06 Å and 1 Hf at 2.16 Å. Those two atoms are 2.16 Å apart.", "relaxation_energy_eV": {"HSE06": 4.85, "DD-r²SCAN": 5.29, "HISS": 5.44, "r²SCAN": 4.46}, "phonon_energy_meV": {"HSE06": 52, "DD-r²SCAN": 54, "HISS": 54, "r²SCAN": 52}, "Huang_Rhys_factor": {"HSE06": 89.0, "DD-r²SCAN": 95.0, "HISS": 97.0, "r²SCAN": 82.0}}], "electron_capture": {"reaction": "Hf_Al–N_O(+2) + e⁻ → Hf_Al–N_O(+1)", "centre": "attractive", "energy_released_eV": {"HSE06": 7.03, "DD-r²SCAN": 8.32, "HISS": 7.9, "r²SCAN": 7.04}, "barrier_rests_on_an_extended_curve_in": "HSE06, DD-r²SCAN, HISS and r²SCAN", "barrier_on_the_curves_eV": {"HSE06": "0.5 to 0.9, by where the extension begins", "r²SCAN": "0.5 to 0.9, by where the extension begins"}, "emitted_light_eV": {"HSE06": 2.18, "DD-r²SCAN": 3.03, "HISS": 2.46, "r²SCAN": 2.58}, "its_width_at_0_K_eV": {"HSE06": 1.14, "DD-r²SCAN": 1.24, "HISS": 1.17, "r²SCAN": 1.23}, "doubts_on_the_cross_section": "In HISS the curves cross close to the minimum at which the coupling was taken, where a coupling that is linear in the move vanishes, so the cross-section may be off tenfold or more, mostly by being too small. An attractive centre often captures much faster through its hydrogen-like states.", "direct_multiphonon_cross_section_at_300_K_cm²": {"DD-r²SCAN": 4e-18, "HISS": 7.9e-17}, "its_range_among_the_hybrids_in_decades": 1.3, "in_HSE06": {"coupling_eV_per_u½Å": 0.49, "coupling_taken_at": "Hf_Al–N_O(+2)", "Sommerfeld_factor_at_300_K": 20.0}}, "hole_capture": {"reaction": "Hf_Al–N_O(+1) + h⁺ → Hf_Al–N_O(+2)", "centre": "repulsive", "energy_released_eV": {"HSE06": 1.08, "DD-r²SCAN": 1.83, "HISS": 1.55, "r²SCAN": 0.11}, "absorbed_light_that_frees_the_carrier_eV": {"HSE06": 5.93, "DD-r²SCAN": 7.12, "HISS": 6.98, "r²SCAN": 4.58}, "direct_multiphonon_cross_section_at_300_K_cm²": {"HSE06": 1.7e-22, "DD-r²SCAN": 1.3e-18, "HISS": 1.8e-21, "r²SCAN": "under 1e-24"}, "its_range_among_the_hybrids_in_decades": 3.9, "in_HSE06": {"coupling_eV_per_u½Å": 0.027, "coupling_taken_at": "Hf_Al–N_O(+2)", "Sommerfeld_factor_at_300_K": 0.0013, "coefficient_at_300_K_cm³_per_s": 1.3e-15, "cross_section_cm²": {"150 K": "under 1e-24", "450 K": 1.2e-20}, "its_activation_energy_near_300_K_eV": 0.3}}, "agreement_between_methods": {"the_level_lies": {"in the gap's lower half": "HSE06, DD-r²SCAN, HISS and r²SCAN"}, "the_lower_barrier_on_the_curves_is": {"the hole's": "DD-r²SCAN and HISS"}, "the_electron's_capture_is": {"inverted": "HSE06, DD-r²SCAN, HISS and r²SCAN"}, "the_hole's_capture_is": {"not inverted": "HSE06, DD-r²SCAN, HISS and r²SCAN"}, "range_of_λ_among_the_hybrids_as_percent_of_its_mean": 14}, "atoms_in_HSE06": {"orbital_that_takes_the_carrier": "By Löwdin's projections at x = 0.43 and one k-point, which can make like atoms differ, it has 56% on N1 (mostly p) and 25% on O1 (mostly p), and 1% on the half of the atoms that is furthest from the defect.", "bonds_and_near_distances_that_change_most_Å_from_+2_to_+1": ["O1–N1 1.564 → 2.623", "O1–Al6 2.898 → 2.019", "Al5–O1 2.025 → 1.869", "O1–Al4 2.115 → 1.970", "Al2–O6 1.844 → 1.987", "Hf1–N1 2.280 → 2.160"], "columns": "atom | place at x = 0, in Å from the defect's middle | move to x = 1, in Å | moments at x = 0 and 1, in μB | Bader charges likewise", "nearest_atoms": ["Hf1 | -0.46 0.59 0.86 | -0.03 0.00 0.03 | 0.00 0.05 | 2.70 2.70", "N1 | 0.46 -0.59 -0.86 | -0.17 -0.16 0.25 | 0.00 0.69 | -1.32 -1.62", "O1 | 0.98 0.19 -2.11 | 0.12 0.45 -0.57 | 0.00 0.04 | -1.17 -1.70", "O2 | 1.31 0.47 1.69 | -0.01 -0.01 0.01 | 0.00 0.00 | -1.59 -1.60", "Al1 | 2.03 -0.87 0.29 | -0.06 -0.01 0.02 | 0.00 0.02 | 2.58 2.57", "O3 | -1.33 2.16 1.66 | -0.02 0.03 0.00 | 0.00 0.01 | -1.58 -1.59", "O4 | -1.49 -0.94 1.61 | -0.01 -0.01 0.02 | 0.00 0.01 | -1.60 -1.60", "Al2 | -0.81 0.54 -1.93 | 0.22 0.01 -0.01 | 0.00 0.03 | 2.58 2.58", "Al3 | -0.51 -2.25 -1.48 | -0.02 -0.01 0.04 | 0.00 0.03 | 2.58 2.58", "O5 | 0.16 1.96 -0.56 | 0.02 -0.04 -0.02 | 0.00 0.01 | -1.61 -1.63", "O6 | -2.07 0.54 -0.59 | 0.03 -0.01 0.00 | 0.00 0.00 | -1.66 -1.65", "Al4 | 1.86 1.95 -1.31 | 0.00 -0.01 -0.08 | 0.00 0.00 | 2.59 2.59", "Al5 | 1.86 -0.94 -3.54 | -0.01 0.11 -0.01 | 0.00 0.00 | 2.58 2.59", "Al6 | 1.91 2.04 -4.14 | -0.06 -0.11 0.10 | 0.00 0.00 | 2.58 2.59"]}, "curves_in_HSE06": {"columns": "x | Q in u½Å | the cell's energy in eV above its own minimum, of Hf_Al–N_O(+2) | of Hf_Al–N_O(+1). Brackets mark a point that the curve leaves out, as one charge's electrons are changing their state there or before it, and a dash one that wasn't obtained.", "points": ["-0.37 | -1.43 | 2.679 | –", "-0.30 | -1.15 | 1.462 | –", "-0.22 | -0.83 | 0.633 | (6.533)", "-0.16 | -0.60 | 0.290 | (5.955)", "0.00 | 0.00 | 0.000 | 4.456", "0.14 | 0.55 | 0.136 | 3.078", "0.29 | 1.11 | 0.422 | 2.010", "0.43 | 1.66 | 0.748 | 1.245", "0.57 | 2.21 | 1.052 | 0.703", "0.71 | 2.77 | 1.309 | 0.325", "0.86 | 3.32 | 1.518 | 0.087", "1.00 | 3.87 | 1.718 | 0.000", "1.19 | 4.59 | 2.092 | 0.184", "1.33 | 5.13 | 2.620 | 0.651", "1.45 | 5.63 | 3.455 | 1.463", "1.57 | 6.07 | 4.673 | 2.677"]}, "host_crystal": {"primitive_cell_Å": ["-4.7596 0.0000 0.0000", "2.3798 -4.1219 0.0000", "-2.3798 1.3740 4.3321"], "supercell_matrix": [[-2, -3, -1], [0, 2, -1], [3, 0, -1]], "nearest_image_Å": 12.7, "means_over_directions_in_r²SCAN": {"optical_permittivity": 3.1, "static_permittivity": 10.1, "mean_longitudinal_optical_phonon_meV": 108}, "masses_of_one_band_and_valley_in_HSE06": {"electron": {"density_of_states": 0.38, "harmonic_mean": 0.38}, "hole": {"density_of_states": 2.1, "harmonic_mean": 0.9}}}, "notes_on_the_results": {"notes_with_values_in_HSE06_unless_they_name_another_method": ["At the other charge's structure Hf_Al–N_O(+2) has a lower electronic state than the one whose values are given: by 0.51 eV in HSE06 (net spin 2 μB), 0.81 eV in DD-r²SCAN (net spin 2 μB) and 0.71 eV in HISS (net spin 2 μB).", "In the search for starts this pair at +2 lay above its separated parts at every Fermi level, so there it isn't bound, and would last only while they can't move.", "In HSE06 and r²SCAN the range of the electron's barrier includes an extension from a point at which two orbitals seem to mix, which tends to be too high.", "In HSE06, DD-r²SCAN, HISS and r²SCAN an atom moves by over 0.6 Å, so one straight vibration describes the change only roughly."]}, "run_times": ["HSE06 relaxation and search for lower electronic states in our DFT code, 3 runs (190 atoms): 22 to 34 s each on one H100.", "HSE06 in our DFT code: both charges' relaxations, the points of both curves, and the searches for lower electronic states (190 atoms): 242 s on one H100.", "HSE06 relaxation of the perfect supercell, and band edges in the primitive cell, in our DFT code (190 atoms): 22 s on one H200.", "HSE06 electron–phonon couplings with the band edges in our DFT code (190 atoms): 53 s on one H100.", "DD-r²SCAN in our DFT code: both charges' relaxations, the points of both curves, and the searches for lower electronic states (190 atoms): 273 s on one H100.", "DD-r²SCAN relaxation of the perfect supercell, and band edges in the primitive cell, in our DFT code (190 atoms): 14 s on one H200.", "HISS in our DFT code: both charges' relaxations, the points of both curves, and the searches for lower electronic states (190 atoms): 270 s on one H100.", "HISS relaxation of the perfect supercell, and band edges in the primitive cell, in our DFT code (190 atoms): 28 s on one H200.", "r²SCAN in our DFT code: both charges' relaxations, the points of both curves, and the searches for lower electronic states (190 atoms): 942 s on 32 vCPUs (AMD EPYC 9755).", "r²SCAN relaxation of the perfect supercell, and band edges in the primitive cell, in our DFT code (190 atoms): 12 s on 32 vCPUs (AMD EPYC)."]}